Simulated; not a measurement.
{"molecule": "RuCp(allyl)", "what": "How (allyl)(cyclopentadienyl)ruthenium ionises, takes up an electron and breaks into ions, in the gas", "formula": "C8H10Ru", "ligands": {"Cp": "cyclopentadienyl", "allyl": "allyl"}, "about": "Each species is calculated as one molecule in vacuum, in its lowest form found. Molecules are chosen to fill series, and some have never been made.", "series": ["The ions of MCp(allyl), in the gas", "The ions of Ru(allyl)X, in the gas", "The ions of RuCpX, in the gas", "The ions of RuCp₂₋ₙ(allyl)ₙ, in the gas", "Ions by the loss of Cp from MCp(allyl), in the gas", "Ions by the loss of X from Ru(allyl)X, in the gas", "Ions by the loss of Cp from RuCpX, in the gas", "Ions by the loss of allyl from MCp(allyl), in the gas", "Ions by the loss of allyl from Ru(allyl)X, in the gas", "Ions by the loss of X from RuCpX, in the gas"], "method": {"program": "PySCF 2.15.1, with density fitting. Our own code converges most of its orbitals, by direct minimisation, moves the atoms, and does some of its sums in a faster order.", "structures": "Relaxed in ωB97X-D3(BJ) and def2-TZVP (def2-SVP on C and H past 12 atoms), with core potentials beyond Kr, and with diffuse s and p functions for an anion. Differences of its forces gave the harmonic vibrations. Hirshfeld's charges and spins rest on spherical, spin-restricted Hartree–Fock atoms in their ground configurations, with fractional fillings.", "search": "A neutral's shapes, conformers and spins were searched with the learned potential OrbMol-v2, and then with DFT. Each ion was relaxed in its likely spins, first in def2-SVP, from the neutral's structure, from forms that the potential proposed and, with up to 8 atoms, from stretched and bent ones. It's the lowest form that any start reached, even if its bonds changed. Other isomers weren't searched for, and may lie lower.", "energies": "Differences of single points on those structures, with all electrons and scalar relativity (X2C), in x2c-TZVPPall with diffuse s, p and d functions (on H, x2c-TZVPall with a diffuse s). Each electronic state is the lowest found in ωB97X-D3(BJ), and the other methods start from it. Open shells are unrestricted, and so is a singlet where that was found to lower it. The main method is ωB97M-V, whose VV10 term is added after convergence, and B2GP-PLYP is a double hybrid. Each species has the spin that is lowest in ωB97M-V, unless all three other functionals put another lower. PBE0, and r²SCAN more so, tend to spread a hole or an extra electron too widely, which makes such ions too stable. An anion counts only if it holds its electron, in ωB97M-V and at its own structure, since the energy of one that doesn't depends on the basis.", "shared_terms": "Every method's value includes the same spin–orbit shift, from two-component X2C with Boettger's screening, in a split-valence basis, with 30% exact and 70% non-collinear Slater exchange, whose spin part is scaled where a transition metal's spin would otherwise change. In tests that scaling itself lowered a state by up to 0.14 eV (2% of an ionisation energy), and which states had it isn't recorded. The shift can also miss much of a degenerate level's lowering, which matters most in small radicals of heavy metals. Adiabatic values and thresholds are for 0 K, with the same unscaled zero-point energies. Vertical ones have none. An affinity is positive where the anion lies below the neutral.", "neutrals_whose_search_was_refined_in_PBE0-D3(BJ)_in_dft": ["RuCp(allyl)", "Ru(allyl)", "Cp", "RuCp", "allyl"]}, "checks_against_measurements": ["On 24 measured vertical ionisation energies of transition metals' compounds (d⁰ and d¹⁰ halides and oxides, metallocenes and two carbonyls), ωB97M-V is off by a mean of 0.22 eV (2.3%), which passes the limit of 5% that was set beforehand, as do its trends. It had no case like this one, so this counts as unchecked.", "On 23 measured adiabatic ionisation energies of transition metals' compounds (small oxides, carbonyls, Cp compounds and three monofluorides), ωB97M-V is off by a mean of 0.22 eV (2.9%), which passes the limit of 5% that was set beforehand, as do its trends. It had no case like this one, so this counts as unchecked.", "On 36 measured adiabatic electron affinities of transition metals' compounds (mostly oxides and carbonyls, with only two halides), ωB97M-V is off by a mean of 0.20 eV (9.8%), which passes the limit of 12% that was set beforehand, as do its trends. It had no case like this one, so this counts as unchecked.", "On 14 measured vertical detachment energies (two thirds of them of metal halides' closed-shell anions), ωB97M-V is off by a mean of 0.13 eV (2.7%), but that is too few to judge. It gave no value for 1 more. Its mean signed error is -2.0%, and its largest is 0.22 eV. Its differences between related molecules are 17% off, and 5 of the 5 that are clearly not zero have the right sign. The other methods' mean errors are PBE0-D3(BJ) 11.1% on 14, r²SCAN-D4 15.0% on 14, B2GP-PLYP-D3(BJ) 5.4% on 14, CCSD(T) 1.2% on 14.", "On 16 measured thresholds of dissociative ionisation (of halomethanes, three hydrides and three carbonyls), ωB97M-V is off by a mean of 0.25 eV (2.1%), which passes the limit of 3% that was set beforehand, as do its trends. It had no case like this one, so this counts as unchecked.", "Vertical affinities and the other thresholds have no check of their own."], "check_of_the_search": "120 of these molecules, of up to 25 atoms, were drawn at random and calculated again from other starts, with twice the search. Of 63 main-group ones, 59 kept their ionisation energies and adiabatic affinity within 0.05 eV (about 0.5% of an ionisation energy), and in 1 a value changed by over 0.2 eV or only one search found the ion. Of 57 with a transition metal, 54 kept their ionisation energies and adiabatic affinity within 0.05 eV (about 0.5% of an ionisation energy), and in none a value changed by over 0.2 eV or only one search found the ion.", "check_in_a_second_code": "Psi4 1.11 repeated ωB97M-V's single points for 56 small molecules drawn at random, from its own first guess and with no search for the electronic state. Of 99 adiabatic ionisation energies and affinities, 88 agree within 0.02 eV (about 0.2% of an ionisation energy, or 1% of an affinity), and 9 differ by over 0.1 eV. In 8 of those Psi4's total energies are the higher, as they would be if it stopped in a higher state. The median difference is 0.3 meV. ", "doubts": ["Some of these results are doubtful; see the notes after them."], "ionisation": {"vertical_ionisation_energy": {"eV": {"ωB97M-V": 6.96, "PBE0-D3(BJ)": 6.91, "r²SCAN-D4": 6.9, "B2GP-PLYP-D3(BJ)": 7.07}, "agreement": "They agree on its sign, and span 0.17 eV (2% of ωB97M-V's).", "of_which_eV": {"spin–orbit": -0.01}}, "adiabatic_ionisation_energy": {"eV": {"ωB97M-V": 6.71, "PBE0-D3(BJ)": 6.63, "r²SCAN-D4": 6.59, "B2GP-PLYP-D3(BJ)": 6.7}, "agreement": "They agree on its sign, and span 0.12 eV (2% of ωB97M-V's).", "of_which_eV": {"zero-point": 0.06, "spin–orbit": 0.0}}, "the_ion's_relaxation_from_the_neutral's_structure_in_ωB97M-V_eV": -0.33, "the_orbital_that_is_emptied_in_ωB97M-V": {"percent_on": {"Ru 4d": 72, "C 2p": 26}, "rms_radius_Å": 1.5, "without_that_electron_it_is_a": "doublet"}}, "attachment": {"vertical_electron_affinity": {"eV": {"ωB97M-V": 0.21, "PBE0-D3(BJ)": 0.28, "r²SCAN-D4": 0.35, "B2GP-PLYP-D3(BJ)": 0.39}, "agreement": "They agree on its sign, and span 0.18 eV (86% of ωB97M-V's).", "of_which_eV": {"spin–orbit": -0.01}}, "adiabatic_electron_affinity": {"eV": {"ωB97M-V": 0.64, "PBE0-D3(BJ)": 0.65, "r²SCAN-D4": 0.73, "B2GP-PLYP-D3(BJ)": 0.68}, "agreement": "They agree on its sign, and span 0.09 eV (14% of ωB97M-V's).", "of_which_eV": {"zero-point": 0.1, "spin–orbit": 0.0}}, "anion's_vertical_detachment_energy": {"eV": {"ωB97M-V": 0.98, "PBE0-D3(BJ)": 1.02, "r²SCAN-D4": 1.06, "B2GP-PLYP-D3(BJ)": 1.09}, "agreement": "They agree on its sign, and span 0.11 eV (11% of ωB97M-V's).", "of_which_eV": {"spin–orbit": -0.01}}, "the_ion's_relaxation_from_the_neutral's_structure_in_ωB97M-V_eV": -0.33, "the_extra_electron's_orbital_in_the_relaxed_anion_in_ωB97M-V": {"percent_on": {"Ru 4d": 53, "C 2p": 34, "Ru 5s": 6}, "rms_radius_Å": 1.9, "without_that_electron_it_is_a": "singlet"}}, "breaking": {"a_threshold_is": "The least energy that an electron has to bring, for two parts at rest in their lowest forms. An ion can appear later than that, since no barrier or rate of breaking is calculated, and attachment happens only at the molecule's resonances, which aren't calculated either. A negative threshold means that the step gives out energy. To break a bond into neutrals or an ion pair, an electron usually has to excite the molecule first, which can take several eV more than the energy given. Only the breaks that are listed were calculated, and another, such as one within a ligand or the loss of H2 or HX, may need less.", "breaks": [{"parts": [{"species": "Ru(allyl)", "name": "(allyl)ruthenium", "spins": {"Ru(allyl)": "doublet", "Ru(allyl)⁺": "triplet", "Ru(allyl)⁻": "singlet"}, "in_ωB97M-V_eV": {"adiabatic ionisation energy": 6.49, "adiabatic electron affinity": 0.3}}, {"species": "Cp", "name": "cyclopentadienyl radical", "spins": {"Cp": "doublet", "Cp⁺": "triplet", "Cp⁻": "singlet"}, "in_ωB97M-V_eV": {"adiabatic ionisation energy": 8.32, "adiabatic electron affinity": 1.78}}], "thresholds": [{"bond dissociation energy at 0 K": "RuCp(allyl) → Ru(allyl) + Cp", "eV": {"ωB97M-V": 4.34, "PBE0-D3(BJ)": 4.28, "r²SCAN-D4": 4.32, "B2GP-PLYP-D3(BJ)": 4.66}, "agreement": "They agree on its sign, and span 0.38 eV (9% of ωB97M-V's).", "of_which_eV": {"zero-point": -0.2, "spin–orbit": -0.02}}, {"dissociative ionisation": "e⁻ + RuCp(allyl) → Ru(allyl)⁺ + Cp + 2 e⁻", "eV": {"ωB97M-V": 10.83, "PBE0-D3(BJ)": 10.77, "r²SCAN-D4": 10.84, "B2GP-PLYP-D3(BJ)": 11.29}, "agreement": "They agree on its sign, and span 0.52 eV (5% of ωB97M-V's).", "of_which_eV": {"zero-point": -0.17, "spin–orbit": -0.01}, "dissociation_energy_of_RuCp(allyl)⁺_into_these_in_ωB97M-V_eV": 4.12}, {"dissociative ionisation": "e⁻ + RuCp(allyl) → Ru(allyl) + Cp⁺ + 2 e⁻", "eV": {"ωB97M-V": 12.65, "PBE0-D3(BJ)": 12.53, "r²SCAN-D4": 12.52, "B2GP-PLYP-D3(BJ)": 12.84}, "agreement": "They agree on its sign, and span 0.32 eV (3% of ωB97M-V's).", "of_which_eV": {"zero-point": -0.12, "spin–orbit": -0.02}, "dissociation_energy_of_RuCp(allyl)⁺_into_these_in_ωB97M-V_eV": 5.94}, {"dissociative attachment": "e⁻ + RuCp(allyl) → Ru(allyl)⁻ + Cp", "eV": {"ωB97M-V": 4.06, "PBE0-D3(BJ)": 3.91, "r²SCAN-D4": 3.83, "B2GP-PLYP-D3(BJ)": 4.32}, "agreement": "They agree on its sign, and span 0.49 eV (12% of ωB97M-V's).", "of_which_eV": {"zero-point": -0.22}, "dissociation_energy_of_RuCp(allyl)⁻_into_these_in_ωB97M-V_eV": 4.7}, {"dissociative attachment": "e⁻ + RuCp(allyl) → Ru(allyl) + Cp⁻", "eV": {"ωB97M-V": 2.55, "PBE0-D3(BJ)": 2.55, "r²SCAN-D4": 2.63, "B2GP-PLYP-D3(BJ)": 2.82}, "agreement": "They agree on its sign, and span 0.27 eV (11% of ωB97M-V's).", "of_which_eV": {"zero-point": -0.2, "spin–orbit": -0.02}, "dissociation_energy_of_RuCp(allyl)⁻_into_these_in_ωB97M-V_eV": 3.19}, {"ion pair": "e⁻ + RuCp(allyl) → Ru(allyl)⁺ + Cp⁻ + e⁻", "eV": {"ωB97M-V": 9.05, "PBE0-D3(BJ)": 9.04, "r²SCAN-D4": 9.15, "B2GP-PLYP-D3(BJ)": 9.45}, "agreement": "They agree on its sign, and span 0.41 eV (5% of ωB97M-V's).", "of_which_eV": {"zero-point": -0.17, "spin–orbit": -0.01}}]}, {"parts": [{"species": "RuCp", "name": "(cyclopentadienyl)ruthenium", "spins": {"RuCp": "doublet", "RuCp⁺": "singlet", "RuCp⁻": "quintet"}, "in_ωB97M-V_eV": {"adiabatic ionisation energy": 5.74, "adiabatic electron affinity": 0.48}}, {"species": "allyl", "name": "allyl radical", "spins": {"allyl": "doublet", "allyl⁺": "singlet", "allyl⁻": "singlet"}, "in_ωB97M-V_eV": {"adiabatic ionisation energy": 8.01, "adiabatic electron affinity": 0.49}}], "thresholds": [{"bond dissociation energy at 0 K": "RuCp(allyl) → RuCp + allyl", "eV": {"ωB97M-V": 3.79, "PBE0-D3(BJ)": 3.8, "r²SCAN-D4": 3.86, "B2GP-PLYP-D3(BJ)": 4.1}, "agreement": "They agree on its sign, and span 0.31 eV (8% of ωB97M-V's).", "of_which_eV": {"zero-point": -0.2, "spin–orbit": -0.02}}, {"dissociative ionisation": "e⁻ + RuCp(allyl) → RuCp⁺ + allyl + 2 e⁻", "eV": {"ωB97M-V": 9.53, "PBE0-D3(BJ)": 9.53, "r²SCAN-D4": 9.6, "B2GP-PLYP-D3(BJ)": 9.7}, "agreement": "They agree on its sign, and span 0.17 eV (2% of ωB97M-V's).", "of_which_eV": {"zero-point": -0.09, "spin–orbit": 0.0}, "dissociation_energy_of_RuCp(allyl)⁺_into_these_in_ωB97M-V_eV": 2.82}, {"dissociative ionisation": "e⁻ + RuCp(allyl) → RuCp + allyl⁺ + 2 e⁻", "eV": {"ωB97M-V": 11.8, "PBE0-D3(BJ)": 11.99, "r²SCAN-D4": 12.17, "B2GP-PLYP-D3(BJ)": 12.07}, "agreement": "They agree on its sign, and span 0.37 eV (3% of ωB97M-V's).", "of_which_eV": {"zero-point": -0.13, "spin–orbit": -0.02}, "dissociation_energy_of_RuCp(allyl)⁺_into_these_in_ωB97M-V_eV": 5.09}, {"dissociative attachment": "e⁻ + RuCp(allyl) → RuCp⁻ + allyl", "eV": {"ωB97M-V": 3.31, "PBE0-D3(BJ)": 3.25, "r²SCAN-D4": 3.16, "B2GP-PLYP-D3(BJ)": 3.71}, "agreement": "They agree on its sign, and span 0.55 eV (17% of ωB97M-V's).", "of_which_eV": {"zero-point": -0.21, "spin–orbit": -0.02}, "dissociation_energy_of_RuCp(allyl)⁻_into_these_in_ωB97M-V_eV": 3.95}, {"dissociative attachment": "e⁻ + RuCp(allyl) → RuCp + allyl⁻", "eV": {"ωB97M-V": 3.3, "PBE0-D3(BJ)": 3.4, "r²SCAN-D4": 3.52, "B2GP-PLYP-D3(BJ)": 3.63}, "agreement": "They agree on its sign, and span 0.33 eV (10% of ωB97M-V's).", "of_which_eV": {"zero-point": -0.27, "spin–orbit": -0.02}, "dissociation_energy_of_RuCp(allyl)⁻_into_these_in_ωB97M-V_eV": 3.94}, {"ion pair": "e⁻ + RuCp(allyl) → RuCp⁺ + allyl⁻ + e⁻", "eV": {"ωB97M-V": 9.04, "PBE0-D3(BJ)": 9.13, "r²SCAN-D4": 9.26, "B2GP-PLYP-D3(BJ)": 9.23}, "agreement": "They agree on its sign, and span 0.22 eV (2% of ωB97M-V's).", "of_which_eV": {"zero-point": -0.17, "spin–orbit": 0.0}}]}], "notes": ["In ωB97M-V the lowest dissociative ionisation here is e⁻ + RuCp(allyl) → RuCp⁺ + allyl + 2 e⁻, at 9.53 eV. It's the lowest in the other methods too.", "In ωB97M-V the lowest dissociative attachment here is e⁻ + RuCp(allyl) → Ru(allyl) + Cp⁻, at 2.55 eV. It's the lowest in the other methods too."]}, "structures": [{"species": "RuCp(allyl)", "spin": "singlet", "in_ωB97X-D3(BJ)": {"parts": [{"part": "Ru", "count": 1, "Hirshfeld_charge_e": 0.33}, {"part": "Cp", "count": 1, "distances_Å": {"Ru–C": [2.093, 2.093, 2.199, 2.2, 2.2]}, "Hirshfeld_charge_e": -0.13}, {"part": "allyl", "count": 1, "distances_Å": {"Ru–C": [2.124, 2.124, 2.144]}, "Hirshfeld_charge_e": -0.19}], "angles_degrees": {"Cp–Ru–allyl": [150]}, "zero_point_energy_eV": 4.242, "atoms_Å": "Ru 0.000 0.000 0.000; C 0.504 -1.937 -0.913; C -0.053 -2.165 0.382; C -1.383 -1.652 0.445; C -1.638 -1.017 -0.814; C -0.471 -1.193 -1.654; H 1.483 -2.261 -1.261; H 0.469 -2.650 1.209; H -2.064 -1.725 1.290; H -2.565 -0.525 -1.110; H -0.374 -0.856 -2.686; C 1.205 1.578 -0.755; C -0.128 2.051 -0.611; C -0.755 1.875 0.652; H 1.684 1.575 -1.738; H 1.896 1.718 0.095; H -0.731 2.274 -1.498; H -0.142 2.027 1.557; H -1.817 2.105 0.776"}}, {"species": "RuCp(allyl)⁺", "spin": "doublet", "⟨S²⟩_in_ωB97M-V": 0.76, "spins_relaxed": ["doublet", "quartet"], "starts_relaxed": {"by the learned potential": 32, "by DFT": 4}, "in_ωB97X-D3(BJ)": {"parts": [{"part": "Ru", "count": 1, "Hirshfeld_charge_e": 0.54, "Hirshfeld_spin": 0.8}, {"part": "Cp", "count": 1, "distances_Å": {"Ru–C": [2.087, 2.183, 2.184, 2.251, 2.251]}, "Hirshfeld_charge_e": 0.32, "Hirshfeld_spin": 0.11}, {"part": "allyl", "count": 1, "distances_Å": {"Ru–C": [2.114, 2.16, 2.16]}, "Hirshfeld_charge_e": 0.13, "Hirshfeld_spin": 0.1}], "angles_degrees": {"Cp–Ru–allyl": [139]}, "zero_point_energy_eV": 4.306, "atoms_Å": "Ru 0.000 0.000 0.000; C 1.138 0.614 1.843; C 0.409 -0.585 2.135; C 0.822 -1.599 1.238; C 1.795 -1.006 0.347; C 2.015 0.361 0.761; H 1.006 1.570 2.351; H -0.362 -0.682 2.901; H 0.474 -2.631 1.218; H 2.338 -1.528 -0.442; H 2.721 1.063 0.319; C 0.516 0.660 -1.990; C -0.706 -0.058 -1.992; C -0.725 -1.384 -1.491; H 1.451 0.158 -2.257; H 0.494 1.737 -2.188; H -1.653 0.494 -2.086; H -1.692 -1.864 -1.310; H 0.100 -2.068 -1.714"}}, {"species": "RuCp(allyl)⁻", "spin": "doublet", "⟨S²⟩_in_ωB97M-V": 0.76, "spins_relaxed": ["doublet", "quartet"], "starts_relaxed": {"by the learned potential": 32, "by DFT": 3}, "in_ωB97X-D3(BJ)": {"parts": [{"part": "Ru", "count": 1, "Hirshfeld_charge_e": 0.22, "Hirshfeld_spin": 0.74}, {"part": "Cp", "count": 1, "distances_Å": {"Ru–C": [2.21, 2.216, 2.244, 2.251, 2.294]}, "Hirshfeld_charge_e": -0.57, "Hirshfeld_spin": 0.13}, {"part": "allyl", "count": 1, "distances_Å": {"Ru–C": [2.047, 2.125, 2.127]}, "Hirshfeld_charge_e": -0.65, "Hirshfeld_spin": 0.13}], "angles_degrees": {"Cp–Ru–allyl": [158]}, "zero_point_energy_eV": 4.141, "atoms_Å": "Ru 0.000 0.000 0.000; C 0.545 -2.027 -0.814; C 0.024 -2.240 0.496; C -1.312 -1.741 0.534; C -1.643 -1.255 -0.780; C -0.492 -1.435 -1.616; H 1.541 -2.307 -1.159; H 0.569 -2.672 1.337; H -1.982 -1.770 1.395; H -2.612 -0.862 -1.092; H -0.424 -1.200 -2.680; C 1.304 1.555 -0.636; C -0.079 1.967 -0.560; C -0.693 1.866 0.744; H 1.783 1.531 -1.626; H 1.991 1.874 0.166; H -0.655 2.241 -1.456; H -0.115 2.204 1.622; H -1.767 2.085 0.829"}}], "notes_on_the_results": {"doubts": ["The triplet of Ru(allyl)⁻ lies too close to its singlet to be sure of its spin.", "In ωB97M-V, Ru(allyl)⁻ is a mixture of spins (⟨S²⟩ is 0.88, against 0.00 for a pure singlet), and no energy is corrected for that.", "The run of Ru(allyl)⁻ with spin–orbit coupling didn't converge in its own spin, so its values lack that shift.", "The methods disagree on the spin of RuCp⁻: the triplet is lower in B2GP-PLYP-D3(BJ), by up to 0.09 eV. The relaxed RuCp⁻ is taken as the quintet in every method.", "The methods disagree on the spin of RuCp⁻: in CCSD(T) the triplet, at the neutral's structure, is 0.06 eV below the relaxed quintet that is given, in electronic energy."]}, "run_times": ["ωB97X-D3(BJ) relaxations of a neutral species, with its vibrations, and its single points in four functionals and with spin–orbit coupling, and its ions at that structure, its Hartree–Fock orbitals and its dipole in small fields, in PySCF, 2 runs (11 to 19 atoms): 1,467 to 1,808 s each on 8 vCPUs (AMD EPYC).", "search over the ions' shapes, conformers and spins, with the learned potential OrbMol-v2, 5 runs (8 to 19 atoms): 28 to 168 s each on 4 vCPUs (AMD EPYC, Intel Xeon).", "ωB97X-D3(BJ) relaxations of a cation, with its vibrations, and its single points in four functionals and with spin–orbit coupling, in PySCF, 2 runs (11 to 19 atoms): 508 to 967 s each on 8 vCPUs (AMD EPYC).", "ωB97X-D3(BJ) relaxations of an anion, with its vibrations, and its single points in four functionals and with spin–orbit coupling, in PySCF, 2 runs (11 to 19 atoms): 1,809 to 2,177 s each on 8 vCPUs (AMD EPYC).", "ωB97X-D3(BJ) relaxations of a neutral species, with its vibrations, and its single points in four functionals and with spin–orbit coupling, and its ions at that structure, its Hartree–Fock orbitals and its dipole in small fields, in PySCF, 3 runs (8 to 10 atoms): 275 to 1,168 s each on 4 vCPUs (AMD EPYC).", "ωB97X-D3(BJ) relaxations of a cation, with its vibrations, and its single points in four functionals and with spin–orbit coupling, in PySCF, 3 runs (8 to 10 atoms): 130 to 805 s each on 4 vCPUs (AMD EPYC).", "ωB97X-D3(BJ) relaxations of an anion, with its vibrations, and its single points in four functionals and with spin–orbit coupling, in PySCF, 3 runs (8 to 10 atoms): 205 to 1,515 s each on 4 vCPUs (AMD EPYC)."]}